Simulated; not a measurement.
{"formula": "MoP3O9", "space_group": "Cc", "property": "band gap", "method": {"name": "HSE06, without phonons or spin–orbit coupling", "program": "dft", "known_error": "In our one test on a magnet of a 4d or 5d metal HSE06's gap was about 2 eV wider than the measured one, and in 44 magnetic insulators of 3d metals it missed by 0.7 eV on average."}, "notes": ["The least direct gap is taken within one spin.", "Excitations within a partly filled d shell can absorb light far below this gap.", "An atomic sphere holds only a third to three quarters of a 4d or 5d ion's spin.", "Coordinates of k are in the reciprocal axes of the conventional cell.", "The remaining notes are on the crystal's structure and ground state.", "A crystal with this formula and space group has been made, but this one began from another, predicted structure, and needn't have the same arrangement of atoms.", "The gap in r²SCAN+U may be too narrow, but a U on Mo or W can also open a gap in a crystal that is really a metal.", "r²SCAN+U can choose the wrong magnetic order, or give one to a crystal that really has none."], "caution": "Some of these results are doubtful; see the notes after them.", "values": {"band_gap_eV": 4.03, "gap_type": "between opposite spins", "valence_top_at": "zone-boundary point k = (1, 0, 0)", "conduction_bottom_at": "Γ", "least_direct_gap_eV": 4.64, "least_direct_gap_at": "zone-boundary point k = (0.5, 0.5, −0.5)", "sizes_of_the_largest_moments_within_atomic_spheres_μB": {"Mo": 1.77}}, "structure": {"cell": {"a": 13.559, "b": 6.617, "c": 9.655, "beta": 126.93}, "sites": [["Mo", "4a", 0, 0.2376, 0], ["P", "4a", 0.1431, 0.1031, 0.8269], ["P", "4a", 0.2429, 0.4339, 0.7327], ["P", "4a", 0.3554, 0.0854, 0.6717], ["O", "4a", 0.0369, 0.1184, 0.8343], ["O", "4a", 0.1284, 0.0379, 0.1958], ["O", "4a", 0.1551, 0.4207, 0.0955], ["O", "4a", 0.171, 0.3218, 0.7926], ["O", "4a", 0.2677, 0.0587, 0.0115], ["O", "4a", 0.2657, 0.2678, 0.6349], ["O", "4a", 0.3605, 0.4892, 0.3913], ["O", "4a", 0.3911, 0.0218, 0.3312], ["O", "4a", 0.4566, 0.158, 0.6659]], "relaxed_in": "r²SCAN+U (U = 2.7 eV on Mo)", "starting_structure": "a calculated one from the Alexandria database"}, "ground_state": {"method": "r²SCAN+U", "program": "dft", "energy_above_hull_meV_per_atom": 7, "band_gap_eV": 4.51, "magnetic_order": "ferromagnetic", "kind_of_order_is_decided_in_this_method": false}, "notes_on_the_results": {"notes": ["The valence top is in the majority spin, and the conduction bottom in the other.", "HSE06 can hold up moments and open a false gap in a compound of a 4d or 5d metal that is really a metal, as many ruthenates and molybdates are.", "The remaining notes are on the crystal's structure and ground state.", "The crystal lies 7 meV per atom above another structure of this formula, a measured one (COD 1001602) in space group Cc too but with its atoms arranged differently.", "The magnetic order is undecided, since the lowest states are too close to rank with confidence.", "The gap depends on the order: in r²SCAN+U and on the same k-points, another state, with opposed spins and no net moment, has a gap that is 0.09 eV wider."]}, "run_times": {"this_property": ["HSE06 single point with band energies (26 atoms, 18 k-points, bands at 4 k-points, spin-polarised): 35 s on 16 vCPUs (AMD EPYC).", "PBEsol+U single point (26 atoms, 12 k-points, spin-polarised): 26 s on 4 vCPUs (Intel Xeon).", "HSE06 single point (26 atoms, 18 k-points, spin-polarised): 31 s on 16 vCPUs (AMD EPYC).", "Together these used 19 vCPU-minutes."]}}